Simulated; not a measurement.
{"material": "amorphous SiO₂/largely crystalline HfO₂ with an oxide layer of 50% Ba and 50% Nd", "family": "dipole layers between amorphous silica and largely crystalline hafnia", "design": {"dopant": "Ba", "codopant": "Nd", "share": 50}, "added_cations_1e14_per_cm2": {"Ba": 3.63, "Nd": 3.63}, "method": "Learned potentials made this structure. NEP89 quenched the two films, and PET-MAD relaxed them, and then, with every mass set to 25 u, melted the middle of the stack at 5000 K, held it at 3200 K for 4.5 ps, cooled it to 1400 K in 9 ps and then to 100 K, and relaxed it. r²SCAN in our DFT code at 500 eV (PAW, Γ point, dipole correction) then relaxed it for up to 12 steps, towards 0.12 eV/Å. Atoms tagged 0 stayed where the potentials put them, and those tagged 2 moved as one body. The undoped stacks' and crystalline oxides' values were calculated beforehand in our DFT code, with the same PAW files. A threshold shift is the vacuum step of a blank, which is the same stack with a layer of HfO₂, less this stack's. The learned potential is poor for open 4f shells, so it melted La in place of Nd, and only the DFT relaxation tells the two apart. There Nd is trivalent, with its 4f electrons held in the core, so their levels are left out of the gap.", "check_against_measurements": "This method missed its check: for six elements, differences between mean shifts were 0.32 V off, where 0.25 was allowed and predicting no change gives 0.44. That supports a large change's direction, and not its size. The other quantities are unchecked. No measured shift was compared for Ba. No measured shift was compared for Nd.", "limits": "There is no silicon channel, gate metal or fixed charge, and the layer was put at the interface by hand. The potentials have no explicit long-range electrostatics. PET-MAD's energies favour large dipoles more than r²SCAN's do, so it probably exaggerates differences between layers. The slab's free faces can set its gap. The melt's height is fixed by an assumed volume for each oxide, which the added thickness mostly repeats.", "note": "This is one small glass. Its step scatters from glass to glass by 0.6 to 1.2 V, depending on the layer, so only the mean of many is a prediction. A state's shares are as our DFT code divides it among the atoms, and another division would give other shares.", "caution": "Some of these results are doubtful; see the notes after them.", "zero_of_the_shifts": "The blank only adds HfO₂ to HfO₂, which should shift nothing, yet its vacuum step lies 0.26 ± 0.05 V from that of the stack with no layer, for an unknown cause. So the zero of these shifts is unsure by about that much, and those from the blank were mostly more negative than the measured ones.", "threshold_shift_of_all_cells_V": {"mean": -1.04, "standard_error": 0.076, "cells": 128, "mean_from_the_stack_with_no_layer": -0.775}, "r2SCAN": {"vacuum_step_hafnia_less_silica_eV": 0.106, "slab_gap_eV": 4.103, "highest_filled_state_shares": {"O": 0.95, "Si": 0.0, "Hf": 0.05, "Ba": 0.0, "Nd": 0.0}, "lowest_empty_state_shares": {"O": 0.69, "Si": 0.26, "Hf": 0.01, "Ba": 0.03, "Nd": 0.02}, "threshold_shift_V": -1.444, "largest_force_left_eV_per_angstrom": 0.1, "dopants": {"Ba": {"effective_coordination_number": 5.38, "oxygen_bond_angstrom": 2.721, "share_of_its_oxygens_on_Si": 0.53, "share_of_its_oxygens_on_Hf": 0.53}, "Nd": {"effective_coordination_number": 5.75, "oxygen_bond_angstrom": 2.415, "share_of_its_oxygens_on_Si": 0.42, "share_of_its_oxygens_on_Hf": 0.63}}, "Si_O_Si_bridges": 43, "oxygens_on_one_Si": 10, "O_O_bonds": 0}, "structure_from_the_learned_potentials": {"cell_angstrom": [10.5, 10.5, 30.0], "elements": "O Si O O O O Si O O O Si O O O Si O O Si O Si O Si O O O Si O Si Si O Si Si O O O O Si O O O O O Si O O O O O Si Si Si Si O O O O O O O O Si O O Si Si Si O O Si O Si O Hf O O O Hf Hf Hf O O O Hf Hf O O O Hf Hf O O Hf O O O O Hf O O Hf Hf Hf O O O O O O Hf O Hf O O O O O Hf O Hf Hf O Hf O Hf O O O O O O Hf O Hf O O O O O Hf Hf O O O O O O Ba O O O O Ba O Ba Ba O Nd O Nd Nd Nd O", "tags": "101011110110010110111010100010111101110000100001001010100100000101101100222222211122122112121111122112221122211121212121212121212211221212111211111111111111111111", "positions_angstrom": [[8.673, 9.497, 13.594], [9.276, 6.598, 8.988], [2.079, 9.078, 11.252], [2.996, 5.014, 5.271], [8.316, 2.844, 10.888], [6.252, 1.184, 11.184], [9.928, 4.298, 14.741], [0.876, 10.453, 13.37], [1.563, 6.036, 7.002], [8.52, 6.229, 10.407], [0.945, 9.137, 12.456], [9.256, 2.443, 7.556], [2.486, 1.594, 8.996], [6.323, 6.855, 12.126], [8.118, 1.306, 7.445], [8.792, 0.419, 11.106], [3.146, 5.236, 12.236], [5.619, 5.34, 8.542], [3.794, 0.439, 11.59], [3.523, 9.575, 10.721], [9.678, 3.694, 13.158], [3.418, 9.474, 7.525], [4.484, 2.98, 11.873], [8.483, 7.932, 8.47], [7.446, 2.438, 13.398], [4.455, 5.193, 5.974], [5.246, 6.572, 5.612], [1.819, 4.564, 6.339], [6.302, 2.145, 14.553], [4.248, 5.209, 7.632], [4.948, 1.448, 12.069], [1.93, 2.997, 9.642], [1.156, 7.849, 13.424], [9.975, 3.033, 15.775], [0.328, 7.123, 8.935], [5.312, 8.783, 13.54], [8.677, 9.535, 11.985], [3.198, 4.072, 9.737], [0.644, 3.569, 8.843], [4.739, 2.2, 7.688], [10.146, 8.079, 6.56], [4.772, 8.794, 6.949], [5.884, 8.439, 12.117], [6.522, 4.073, 8.023], [7.016, 1.912, 6.411], [3.622, 9.763, 9.128], [6.17, 6.789, 8.07], [7.244, 9.023, 11.442], [5.922, 2.996, 6.932], [5.887, 7.631, 6.697], [7.674, 1.392, 10.456], [8.675, 8.676, 7.044], [5.188, 1.275, 13.683], [8.685, 10.321, 7.093], [1.789, 3.038, 11.286], [0.257, 4.085, 6.236], [2.465, 3.141, 6.86], [10.055, 8.732, 11.59], [2.119, 8.528, 7.378], [7.323, 1.287, 8.859], [10.026, 3.853, 7.689], [3.101, 0.407, 6.792], [5.366, 3.873, 5.672], [7.065, 5.832, 11.142], [0.922, 7.451, 7.441], [8.263, 3.4, 12.418], [7.488, 4.788, 12.279], [9.201, 5.213, 8.089], [3.267, 3.917, 11.398], [5.892, 5.321, 10.136], [3.167, 1.871, 7.54], [7.318, 8.254, 6.206], [9.697, 2.376, 23.199], [8.342, 9.38, 24.66], [3.091, 5.876, 24.67], [8.342, 5.876, 24.661], [9.71, 5.875, 23.192], [7.04, 4.124, 24.299], [9.71, 9.378, 23.191], [5.96, 5.325, 17.346], [1.633, 7.551, 19.033], [3.345, 5.534, 16.365], [1.795, 7.626, 24.3], [7.047, 7.627, 24.291], [5.56, 3.49, 15.11], [8.283, 0.64, 22.709], [5.892, 2.378, 24.728], [4.302, 3.784, 16.818], [8.366, 7.937, 20.515], [3.034, 4.119, 22.718], [9.618, 7.696, 18.948], [1.787, 0.628, 24.307], [7.174, 1.4, 15.672], [1.602, 5.861, 20.973], [4.224, 2.476, 21.121], [9.297, 4.433, 18.808], [0.253, 9.372, 17.938], [0.639, 2.376, 24.729], [5.562, 4.124, 22.915], [5.505, 5.818, 19.217], [2.716, 4.103, 20.507], [4.457, 5.877, 23.197], [0.314, 4.124, 22.916], [5.902, 5.882, 24.719], [4.608, 0.712, 19.202], [7.477, 2.073, 19.877], [3.046, 7.629, 22.715], [5.561, 0.63, 22.915], [4.445, 2.378, 23.206], [9.332, 5.87, 21.004], [5.55, 2.452, 19.559], [6.53, 4.346, 20.153], [5.903, 9.375, 24.721], [3.96, 8.493, 16.312], [5.572, 7.628, 22.903], [1.08, 7.941, 16.571], [7.04, 0.629, 24.298], [7.412, 9.67, 20.074], [4.457, 9.378, 23.199], [3.043, 0.592, 20.421], [3.083, 2.379, 24.688], [2.984, 7.482, 20.59], [8.284, 4.118, 22.71], [8.436, 3.934, 20.564], [0.65, 5.88, 24.723], [6.879, 7.142, 19.499], [3.091, 9.38, 24.671], [1.528, 4.582, 18.777], [0.313, 0.631, 22.916], [3.032, 0.64, 22.72], [2.854, 7.24, 17.241], [1.875, 2.327, 20.181], [1.789, 4.124, 24.306], [8.334, 2.378, 24.678], [9.693, 0.543, 18.687], [0.324, 7.627, 22.906], [2.937, 2.426, 16.625], [8.297, 7.629, 22.706], [8.804, 0.588, 20.439], [0.255, 5.979, 19.444], [3.813, 9.278, 21.065], [0.649, 9.374, 24.722], [9.743, 9.388, 21.129], [4.152, 7.346, 18.868], [9.642, 2.414, 21.114], [0.823, 0.31, 16.543], [2.987, 0.018, 15.047], [4.129, 4.052, 18.974], [8.654, 5.217, 15.244], [5.831, 2.648, 17.622], [1.794, 10.306, 19.102], [4.497, 6.397, 14.164], [4.221, 5.87, 21.004], [6.077, 9.398, 17.883], [0.696, 5.807, 11.942], [0.608, 5.346, 14.532], [9.897, 7.489, 15.079], [4.698, 8.513, 11.001], [7.735, 3.846, 16.964], [1.0, 2.262, 17.94], [9.476, 0.591, 15.09], [9.19, 9.185, 16.494]]}, "structure_after_r2SCAN": {"cell_angstrom": [10.5, 10.5, 30.0], "elements": "O Si O O O O Si O O O Si O O O Si O O Si O Si O Si O O O Si O Si Si O Si Si O O O O Si O O O O O Si O O O O O Si Si Si Si O O O O O O O O Si O O Si Si Si O O Si O Si O Hf O O O Hf Hf Hf O O O Hf Hf O O O Hf Hf O O Hf O O O O Hf O O Hf Hf Hf O O O O O O Hf O Hf O O O O O Hf O Hf Hf O Hf O Hf O O O O O O Hf O Hf O O O O O Hf Hf O O O O O O Ba O O O O Ba O Ba Ba O Nd O Nd Nd Nd O", "tags": "101011110110010110111010100010111101110000100001001010100100000101101100222222211122122112121111122112221122211121212121212121212211221212111211111111111111111111", "positions_angstrom": [[8.63, 9.296, 13.46], [9.276, 6.598, 8.988], [2.023, 8.964, 11.195], [2.996, 5.014, 5.271], [8.262, 2.876, 10.776], [6.163, 1.16, 11.072], [9.867, 4.205, 14.644], [0.737, 10.457, 13.153], [1.563, 6.036, 7.002], [8.521, 6.191, 10.392], [0.781, 9.111, 12.29], [9.256, 2.443, 7.556], [2.486, 1.594, 8.996], [6.42, 6.872, 12.094], [8.118, 1.306, 7.445], [8.718, 0.47, 11.163], [3.244, 5.184, 12.294], [5.619, 5.34, 8.542], [3.747, 0.317, 11.603], [3.472, 9.477, 10.706], [9.661, 3.66, 13.034], [3.418, 9.474, 7.525], [4.441, 2.871, 11.891], [8.483, 7.932, 8.47], [7.447, 2.318, 13.221], [4.455, 5.193, 5.974], [5.246, 6.572, 5.612], [1.819, 4.564, 6.339], [6.352, 2.027, 14.414], [4.248, 5.209, 7.632], [4.908, 1.341, 12.035], [1.932, 2.996, 9.66], [0.859, 7.841, 13.295], [9.919, 2.898, 15.624], [0.328, 7.123, 8.935], [5.334, 8.747, 13.486], [8.593, 9.492, 11.862], [3.211, 4.058, 9.762], [0.644, 3.569, 8.843], [4.739, 2.2, 7.688], [10.146, 8.079, 6.56], [4.772, 8.794, 6.949], [5.85, 8.408, 12.047], [6.522, 4.073, 8.023], [7.016, 1.912, 6.411], [3.622, 9.763, 9.128], [6.17, 6.789, 8.07], [7.141, 9.062, 11.29], [5.922, 2.996, 6.932], [5.887, 7.631, 6.697], [7.619, 1.404, 10.446], [8.675, 8.676, 7.044], [5.231, 1.11, 13.621], [8.685, 10.321, 7.093], [1.791, 3.027, 11.299], [0.257, 4.085, 6.236], [2.465, 3.141, 6.86], [9.957, 8.766, 11.317], [2.119, 8.528, 7.378], [7.323, 1.287, 8.859], [10.026, 3.853, 7.689], [3.101, 0.407, 6.792], [5.366, 3.873, 5.672], [7.071, 5.799, 11.118], [0.922, 7.451, 7.441], [8.241, 3.369, 12.326], [7.405, 4.731, 12.261], [9.201, 5.213, 8.089], [3.291, 3.879, 11.431], [5.87, 5.322, 10.131], [3.167, 1.871, 7.54], [7.318, 8.254, 6.206], [9.635, 2.15, 22.916], [8.28, 9.154, 24.376], [3.03, 5.65, 24.386], [8.28, 5.65, 24.378], [9.648, 5.649, 22.909], [6.979, 3.898, 24.015], [9.648, 9.151, 22.907], [5.927, 5.163, 17.063], [1.535, 7.355, 18.776], [3.293, 5.278, 16.085], [1.733, 7.4, 24.016], [6.985, 7.401, 24.007], [5.587, 3.366, 14.922], [8.222, 0.414, 22.426], [5.83, 2.152, 24.444], [4.228, 3.541, 16.585], [8.312, 7.717, 20.235], [2.972, 3.892, 22.435], [9.524, 7.446, 18.646], [1.725, 0.402, 24.023], [7.296, 1.364, 15.523], [1.534, 5.629, 20.69], [4.157, 2.258, 20.84], [9.23, 4.18, 18.532], [0.201, 9.178, 17.71], [0.578, 2.15, 24.445], [5.501, 3.898, 22.631], [5.438, 5.606, 18.941], [2.655, 3.884, 20.228], [4.396, 5.65, 22.913], [0.252, 3.898, 22.633], [5.84, 5.655, 24.436], [4.561, 0.5, 18.942], [7.417, 1.852, 19.648], [2.984, 7.402, 22.432], [5.5, 0.404, 22.631], [4.384, 2.152, 22.922], [9.275, 5.645, 20.72], [5.504, 2.243, 19.302], [6.489, 4.133, 19.841], [5.841, 9.149, 24.437], [3.875, 8.157, 16.024], [5.511, 7.402, 22.619], [0.971, 7.75, 16.329], [6.978, 0.403, 24.014], [7.388, 9.461, 19.787], [4.395, 9.152, 22.915], [3.0, 0.381, 20.155], [3.021, 2.153, 24.404], [2.91, 7.254, 20.308], [8.222, 3.891, 22.427], [8.378, 3.709, 20.303], [0.588, 5.654, 24.44], [6.755, 6.966, 19.291], [3.029, 9.153, 24.387], [1.474, 4.365, 18.479], [0.252, 0.405, 22.632], [2.971, 0.414, 22.436], [2.726, 6.954, 16.953], [1.822, 2.108, 19.895], [1.727, 3.897, 24.022], [8.272, 2.152, 24.395], [9.693, 0.401, 18.442], [0.262, 7.401, 22.623], [2.899, 2.162, 16.404], [8.235, 7.402, 22.422], [8.767, 0.377, 20.177], [0.189, 5.748, 19.164], [3.751, 9.046, 20.762], [0.588, 9.148, 24.438], [9.707, 9.161, 20.833], [4.039, 7.08, 18.562], [9.597, 2.2, 20.837], [0.784, 0.109, 16.29], [2.936, -0.217, 14.833], [4.077, 3.836, 18.698], [8.553, 5.09, 15.116], [5.779, 2.434, 17.373], [1.768, 10.116, 18.806], [4.971, 6.19, 14.295], [4.156, 5.644, 20.721], [5.924, 9.127, 17.724], [0.812, 5.749, 11.945], [0.525, 5.285, 14.478], [9.733, 7.367, 14.927], [4.624, 8.383, 10.971], [7.689, 3.634, 16.799], [0.955, 2.023, 17.71], [9.476, 0.443, 14.925], [9.109, 9.077, 16.302]]}, "notes_on_the_results": {"known_limit": "Where our DFT code holds a lanthanide's 4f shell in the core, it uses pslibrary's PAW files with an added f projector. That projector was set by agreement with VASP, so a repeat in VASP isn't wholly independent. "}, "run_times": ["melt and quench of 2 cells with the learned potential PET-MAD, 64 runs (162 atoms): 2,136 to 4,537 s each on 4 vCPUs (AMD EPYC, Intel Xeon).", "r²SCAN relaxation in our DFT code, 128 runs (162 atoms): 134 to 1,223 s each on 16 vCPUs (AMD EPYC, Intel Xeon).", "HSE06 single point in our DFT code, 4 runs (162 atoms): 414 to 756 s each on 16 vCPUs (AMD EPYC, Intel Xeon)."]}